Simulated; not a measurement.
{"formula": "Sc2PdZn3", "space_group": "Fmmm", "property": "relaxed structure and formation energy", "method": {"name": "r²SCAN", "program": "dft", "known_error": "On alloys and other crystals with few anions or none in our tests, it missed measured formation enthalpies by 0.05 eV per atom and volumes by 1.5% on average. Its competing phases and elements may have used any of our builds. Put on one zero, their energies agreed within 0.13 meV per atom in nine of ten, but about one magnetic run in fifty ended in another state."}, "notes": ["A learned potential took the relaxation's first steps, and DFT finished it. No distortion of lower symmetry was looked for, except any that an order of spins or orbitals brings, so the crystal may be unstable against one.", "The hull is built from a list of measured and predicted phases of these elements, in the same method. Most of those were relaxed by a learned potential and then loosely by DFT, which in a few left the potential's cell as it was.", "In our tests the cohesive energies of 22 transition metals missed by 0.4 eV per atom on average, and a compound carries its elements' errors in proportion.", "The states at the Fermi level are averaged over about 0.1 eV.", "A label such as Sc1 counts that element's sites, in the structure's order.", "The formation energy is relative to hcp Sc (ferromagnetic in r²SCAN, unlike the real metal; the moments lower that metal by about 40 meV per Sc atom), fcc Pd (ferromagnetic in r²SCAN, unlike the real metal; the moments lower that metal by about 10 meV per Pd atom) and hcp Zn.", "Our list of phases has no other structure of this formula, so none was compared."], "values": {"formation_energy_eV_per_atom": -0.532, "energy_above_hull_meV_per_atom": 41, "cohesive_energy_eV_per_atom": 3.29, "band_gap_eV": 0.0, "states_at_fermi_level_per_eV_per_atom": 0.49, "unenhanced_sommerfeld_coefficient_mJ_per_K2_per_mol_of_atoms": 1.16, "density_g_per_cm3": 6.4, "volume_Å3_per_atom": 16.96, "magnetic_order": "none", "dimensions_of_bonding": 3, "is_polar": false, "nearest_neighbours_Å": {"Zn–Zn": 2.49, "Pd–Zn": 2.56, "Sc–Pd": 2.93}, "neighbours": {"Sc1": "4 Pd at 2.96 Å, 8 Zn at 2.97 Å and 2 Sc at 3.07 Å", "Sc2": "2 Pd at 2.93 Å, 10 Zn (6 at 2.94 and 4 at 2.96 Å) and 2 Sc at 3.02 and 3.12 Å", "Pd": "5 Zn (3 at 2.56 and 2 at 3.07 Å) and 6 Sc (2 at 2.93 and 4 at 2.96 Å)", "Zn1": "2 Zn at 2.49 Å, 3 Pd (1 at 2.56 and 2 at 3.07 Å) and 6 Sc (2 at 2.94 and 4 at 2.97 Å)", "Zn2": "4 Zn (2 at 2.49 and 2 at 3.07 Å), 1 Pd at 2.56 Å and 6 Sc (2 at 2.94, 2 at 2.96 and 2 at 2.97 Å)"}, "shortest_distances_of_other_pairs_Å": {"Pd–Pd": 3.98}, "lowest_mixture_of_other_formulas": [{"formula": "ScZn2", "space_group": "P6/mmm", "share_of_atoms": 0.5, "formation_energy_eV_per_atom": -0.407, "structure_is_by_analogy": true}, {"formula": "ScPdZn", "space_group": "Cmcm", "share_of_atoms": 0.5, "formation_energy_eV_per_atom": -0.739, "structure_is_from": "the Materials Project"}], "energy_above_that_mixture_meV_per_atom": 41}, "structure": {"cell": {"a": 6.14, "b": 8.766, "c": 15.125}, "sites": [["Sc", "8f", 0.25, 0.25, 0.25], ["Sc", "8g", 0.2462, 0, 0], ["Pd", "8i", 0, 0, 0.1662], ["Zn", "8i", 0, 0, 0.3354], ["Zn", "16m", 0, 0.2465, 0.4177]], "relaxed_in": "r²SCAN", "before_relaxation": {"source": "a calculated one from the Alexandria database", "space_group": "Fmmm", "cell": {"a": 6.143, "b": 8.855, "c": 15.307}, "sites": [["Sc", "8f", 0.25, 0.25, 0.25], ["Sc", "8g", 0.246, 0, 0], ["Pd", "8i", 0, 0, 0.1668], ["Zn", "8i", 0, 0, 0.3354], ["Zn", "16m", 0, 0.2471, 0.4179]]}}, "notes_on_the_results": {"notes": ["No lower state came from starting with parallel or opposed spins."]}, "run_times": {"relaxation_and_ground_state": ["The learned potential PET-MAD, first guess at the structure, which DFT may not use (12 atoms): 18 s on 4 vCPUs (AMD EPYC).", "r²SCAN single point, 8 runs (12 atoms): from 12 s (192 k-points, light settings) to 29 s (189 k-points, spin-polarised, light settings) on 4 vCPUs (AMD EPYC), summing to 2.6 min.", "r²SCAN single point, 5 runs: from 13 s (12 atoms, 504 k-points) to 26 s (24 atoms, 96 k-points, spin-polarised, light settings) on 16 vCPUs (AMD EPYC), summing to 96 s.", "r²SCAN relaxation (12 atoms, 189 k-points, 5 steps): 10 s on 16 vCPUs (AMD EPYC).", "r²SCAN single point with band energies (12 atoms, 240 k-points, bands at 195 k-points): 12 s on 16 vCPUs (AMD EPYC).", "Together these used 43 vCPU-minutes."]}}